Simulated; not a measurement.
{"formula": "Zr3Rh", "space_group": "I-42m", "property": "Bader charges", "method": {"name": "r²SCAN, with Bader's analysis of the density", "program": "our DFT code", "known_error": "In our tests on over 100 crystals, our DFT code's and VASP's mean charges of an element differed by 0.01 e in the median, and by about 0.3 e at most, in perchlorates, where our DFT code's match a calculation with all the electrons."}, "notes": ["Sites are numbered by element in the order of the structure's list, and are given only where an element's atoms differ by 0.05 e or more.", "A Bader charge is not an oxidation state: in a salt it's usually smaller, and in an alloy it also counts how the atoms share the space.", "Our own script averages the atoms' charges, and gives any maximum of the density on a bond between two like atoms of a non-metal or metalloid to those atoms.", "Electrons between the atoms, as in an electride, count as an atom's unless the density has a maximum there."], "caution": "The crystal's structure or ground state is in some doubt; see the notes after the results.", "values": {"mean_charges_e": {"Zr": 0.8, "Rh": -2.41}, "charges_of_unlike_sites_e": {"Zr1": 1.06, "Zr2": 0.53, "Zr3": 0.81}, "mean_basin_volumes_Å3": {"Zr": 18.5, "Rh": 27.1}}, "structure": {"cell": {"a": 10.721, "c": 5.749}, "sites": [["Zr", "8f", 0.3548, 0, 0], ["Zr", "8i", 0.0959, 0.0959, 0.2366], ["Zr", "8i", 0.2045, 0.2045, 0.7471], ["Rh", "8g", 0.2938, 0, 0.5]], "relaxed_in": "r²SCAN", "starting_structure": "a calculated one from the Materials Project"}, "ground_state": {"method": "r²SCAN", "program": "our DFT code", "energy_above_hull_meV_per_atom": 1, "magnetic_order": "ferromagnetic", "kind_of_order_is_decided_in_this_method": false}, "notes_on_the_results": {"notes": ["The remaining notes are on the crystal's structure and ground state.", "Learned potentials relaxed some other structures of this formula and put them higher, and DFT didn't calculate them, so one may still be lower.", "The magnetic order is undecided, since the lowest states are too close to rank with confidence. DFT often gives a metal weak moments that the real one lacks, so this one's may not be real."]}, "run_times": {"this_property": ["Our DFT code, r²SCAN single point with Bader charges (16 atoms, 320 k-points, spin-polarised): 2.2 min on 16 vCPUs (Intel Xeon)."]}}